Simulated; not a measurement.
{"step": "CH2CHCCH* → CH2CHCC* + H*", "face": "Mo(111)", "about": "Part of a network of reactions for the thermal atomic layer deposition of Mo on itself. The slab was cut from the crystal at rev-vdW-DF2's lattice (a = 3.149 Å), and is 9.7 Å thick, with its lowest 50% of atoms held. In rev-vdW-DF2 its surface energy is 8% above that of the lowest face that was tried, (110). In rev-vdW-DF2's tests of this slab with Cl, CO and an adatom, a finer k-mesh than the energies' moved an energy of adsorption by up to 0.03 eV (1.5%), a wider cell (where the site was the same) by 0.010 eV (0.6%), and more held layers by 0.06 eV (3.7%), where the percentages are of those energies' mean size.", "method": "Plane-wave PAW DFT in our DFT code. rev-vdW-DF2 made the structures and vibrations, from starts that learned potentials proposed, and r²SCAN+rVV10, optB88-vdW and RPBE are single points on those structures. optB88-vdW is close kin to rev-vdW-DF2, so their agreement shows little, and RPBE has no dispersion, so it binds large fragments too weakly. A star marks what is adsorbed. Each fragment is alone in its cell on a clean face, where a film that grows is crowded and rough. Energies are electronic, with no zero-point energy unless they say so. The slab is Mo84, with its lowest 42 atoms held, in a cell of 1.20 nm² by 25 Å, with a dipole correction. Its k-mesh is 2×2 shifted for structures and 3×3 shifted for energies, which are extrapolated from a Gaussian smearing of 0.2 eV. Each energy had a search for lower electronic states. rev-vdW-DF2's also tested for a magnet, and the other methods have spin only where it found one. Wavenumbers are with the slab held still, so by the reduced mass the stretch of a bond to one of its atoms is too low, by up to about half where that atom is much the lighter. Reactants and products are each at their lowest found, and apart, from runs that aren't among those timed here. Free molecules and solids were relaxed in rev-vdW-DF2 too, in cells and meshes of their own, and each method has one cutoff for them and the slab. Atoms count as bonded within 1.22 times the sum of their covalent radii plus 0.1 Å, and hollows of different stacking aren't told apart.", "search": "The learned potential PET-MAD began 18 scans and 40 guesses with the bonds half made, and refined the lowest, which it also tried at 24 other places. Another learned potential climbed from 32 copies of the lowest tops. DFT tried 3 of the lowest paths, and a lower one may exist. Moves between sites and conformers are taken to be faster than the step. One calculator jumped between all these structures, which is the likely cause of any warning on its trajectory's energy.", "known_errors": ["Against 15 barriers of small molecules on Ru, Rh, Ir and NiAl, derived from measurements (three are those of functionals that match molecular beams, one of them RPBE), the mean absolute error was 0.41 eV (46% of the mean size) in rev-vdW-DF2, 0.50 (55%) in r²SCAN+rVV10, 0.35 (39%) in optB88-vdW and 0.16 (18%) in RPBE. On average rev-vdW-DF2 put the 7 from the gas 0.56 eV (77%) too low, the 5 splittings on the surface 0.29 eV (31%) too low and the 3 recombinations 0.28 eV (22%) too high. In rev-vdW-DF2, 29 differences between them of over 0.2 eV (0.87 on average) were 58% off, and 86% had the right sign. So rev-vdW-DF2 missed our pass mark (0.2 eV and 25%, with differences under 50% off and 85% right in sign). RPBE met it. Trends between faces are barely tested. No measured case had a halogen, a precursor or a large ligand, or was on Mo or a silicide.", "A random 162 steps were searched again on PET-MAD alone, about three times as hard and from another seed. In rev-vdW-DF2 its top was over 0.1 eV lower (about 14% of a typical barrier) in 24, and that much higher in 11. Only 10 of the lower ones were converged saddles that lead to the products, and those were at most 0.5 eV lower.", "As a test of the program alone, VASP made r²SCAN+rVV10 single points on the same structures for 1099 steps of smaller fragments without spin. Its barriers differed from our DFT code's by a mean 0.004 eV (0.6% of their mean size), and by at most 0.03."], "outcome": "The top is a saddle that was converged on DFT's forces, with a negative curvature along its mode. DFT relaxations from its two sides gave the structures before and after it. Those could stop at 0.05 eV/Å, so either may be a shelf and no true minimum.", "top_above_the_reactants_eV": {"rev-vdW-DF2": 0.37, "r²SCAN+rVV10": 0.37, "optB88-vdW": 0.39, "RPBE": 0.37, "range": "0.02 eV, 5% of their mean size (0.02 eV without RPBE)"}, "top_above_the_free_molecule_eV": {"rev-vdW-DF2": -3.72, "r²SCAN+rVV10": -4.15, "optB88-vdW": -3.41, "RPBE": -2.34, "range": "1.81 eV, 53% of their mean size (0.74 eV without RPBE)", "signs": "agree"}, "reaction_energy_eV": {"rev-vdW-DF2": -0.45, "r²SCAN+rVV10": -0.52, "optB88-vdW": -0.45, "RPBE": -0.5, "range": "0.07 eV, 15% of their mean size (0.07 eV without RPBE)", "signs": "agree"}, "rates": {"about": "By transition-state theory, at kT/h over the highest in free energy of the top and the two sides, with no tunnelling, diffusion or count of equivalent paths. Where two fragments meet, a constant is per site, and is to be multiplied by both coverages. The adsorbate's atoms vibrate harmonically on a rigid slab, with imaginary modes and those under 50 cm⁻¹ raised to that, which understates the entropy of what is loosely bound.", "°C": [200, 300, 400], "forward": {"rev-vdW-DF2_zero_point_change_to_the_top_eV": -0.12, "rev-vdW-DF2_prefactor_over_the_top_at_300_°C_per_s": "9.4e+12", "log10_rate_constant_per_s": {"rev-vdW-DF2": [10.2, 10.8, 11.1], "r²SCAN+rVV10": [10.2, 10.7, 11.1], "optB88-vdW": [10.0, 10.6, 11.0], "RPBE": [10.3, 10.8, 11.2], "range": [0.3, 0.2, 0.2], "range_without_RPBE": [0.2, 0.2, 0.1]}}, "backward": {"rev-vdW-DF2_zero_point_change_to_the_top_eV": 0.0, "rev-vdW-DF2_prefactor_over_the_top_at_300_°C_per_s": "4.5e+12", "log10_rate_constant_per_s": {"rev-vdW-DF2": [4.0, 5.5, 6.6], "r²SCAN+rVV10": [3.2, 4.9, 6.0], "optB88-vdW": [3.7, 5.3, 6.4], "RPBE": [3.5, 5.1, 6.2], "range": [0.8, 0.6, 0.6], "range_without_RPBE": [0.8, 0.6, 0.6]}}, "from_the_gas": {"about": "Of an ideal gas that is trapped at every collision, and then either leaves or takes this step, on 15 sites a nm².", "collisions_per_site_and_s_at_10_Pa": [11000.0, 10000.0, 9400.0], "log10_chance_per_collision": {"rev-vdW-DF2": [0.0, 0.0, 0.0], "r²SCAN+rVV10": [0.0, 0.0, 0.0], "optB88-vdW": [0.0, 0.0, 0.0], "RPBE": [0.0, 0.0, 0.0], "range": [0.0, 0.0, 0.0], "range_without_RPBE": [0.0, 0.0, 0.0]}}}, "in_rev-vdW-DF2": {"apart": {"CH2CHCCH*": "C to 4 Mo; C to 3 Mo; C to 2 Mo (×2)", "CH2CHCC*": "C to 4 Mo (×2); C to 1 Mo; C to 2 Mo", "H*": "H to 2 Mo"}, "along_the_path": {"before": {"eV_against_the_top_on_the_structures_mesh": -0.38, "parting_C1–H2_Å": 1.14, "bonded": "C to 4 Mo; C to 3 Mo; C to 2 Mo (×2)"}, "top": {"eV_against_the_top_on_the_structures_mesh": 0.0, "parting_C1–H2_Å": 1.46, "bonded": "C to 4 Mo; H to 1 Mo; C to 3 Mo; C to 2 Mo (×2)"}, "after": {"eV_against_the_top_on_the_structures_mesh": -0.7, "parting_C1–H2_Å": 2.69, "bonded": "C to 4 Mo; H to 2 Mo; C to 3 Mo; C to 2 Mo (×2)"}}, "at_the_top": {"bonds_to_the_slab_Å": {"C1–Mo(s)": [2.17, 2.26, 2.32, 2.47], "H2–Mo(s)": [1.85], "C3–Mo(s)": [2.09, 2.37, 2.68], "C4–Mo(s)": [2.23, 2.47], "C6–Mo(s)": [2.32, 2.47]}, "own_bonds_Å": {"C1–C3": 1.41, "C3–C4": 1.42, "C4–H5": 1.13, "C4–C6": 1.49, "C6–H7": 1.1, "C6–H8": 1.1}, "bader_charge_e": -1.85, "bader_charges_e": {"C1": -0.69, "H2": -0.16, "C3": -0.44, "C4": -0.25, "H5": -0.01, "C6": -0.34, "H7": 0.02, "H8": 0.01}, "work_function_eV": {"clean": 4.27, "with_it": 4.16}, "d_band_centre_of_the_bonded_atoms_when_clean_eV": -0.15, "largest_move_of_a_slab_atom_Å": 0.2, "wavenumbers_cm-1": "920i 176 240 254 306 359 411 445 461 550 639 697 772 888 952 1021 1091 1174 1365 1383 1499 2657 2925 2999", "structure_Å": "C1 0.00 0.00 0.61; H2 0.55 -1.27 1.06; C3 0.97 0.96 0.97; C4 2.30 1.02 1.48; H5 2.74 0.12 2.00; C6 2.97 2.34 1.67; H7 2.34 3.09 2.17; H8 3.95 2.23 2.16; Mo(s) 0.77 -0.04 -1.51; Mo(s) -1.87 0.46 -0.68; Mo(s) -0.88 -1.91 0.07; Mo(s) -0.24 2.39 0.05; Mo(s) 2.53 1.90 -0.56; Mo(s) 3.35 -0.70 0.05; Mo(s) 4.12 3.82 0.08"}}, "notes": ["No barrier was sought between the gas and its adsorbed state."], "run_times": ["a search for a fragment's poses with the learned potential PET-MAD (92 atoms): 576 s on 16 vCPUs (Intel Xeon).", "a search for a step's saddles with the learned potential PET-MAD (92 atoms): 401 s on 16 vCPUs (AMD EPYC).", "rev-vdW-DF2 search for a saddle and its ends in our DFT code, with the learned potential PET-MAD choosing the steps (92 atoms): 1,158 s on 16 vCPUs (AMD EPYC).", "rev-vdW-DF2 relaxation of a slab in our DFT code (84 atoms): 71 s on 16 vCPUs (Intel Xeon).", "rev-vdW-DF2 single point on a slab in our DFT code, with a search for lower electronic states, 3 runs (84 to 92 atoms): 55 to 929 s each on 16 vCPUs (AMD EPYC, Intel Xeon).", "r²SCAN+rVV10 single point on a slab in our DFT code, with a search for lower electronic states, 2 runs (84 to 92 atoms): 183 to 300 s each on 16 vCPUs (AMD EPYC).", "optB88-vdW single point on a slab in our DFT code, with a search for lower electronic states, 2 runs (84 to 92 atoms): 81 to 158 s each on 16 vCPUs (Intel Xeon).", "RPBE single point on a slab in our DFT code, with a search for lower electronic states, 2 runs (84 to 92 atoms): 102 to 168 s each on 16 vCPUs (Intel Xeon).", "searches for saddles and their ends with a learned potential, and not DFT (92 atoms): 18 s on one shared H100.", "rev-vdW-DF2 force constants of an adsorbate by finite differences in our DFT code, 2 runs (92 atoms): 475 to 777 s each on 16 vCPUs (AMD EPYC, Intel Xeon)."]}